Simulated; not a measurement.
{"film": "Al3Sc", "face": "Al₃Sc(111)", "precursor": "ScCp2Cl", "co_reactants": ["AlI3", "H2"], "abbreviations": {"CpH": "cyclopentadiene, C5H6", "Cp": "cyclopentadienyl, C5H5"}, "about": "A calculated cycle of thermal atomic layer deposition (ALD), in growth on one face of the film itself, so it says nothing of nucleation on another material. Its values are calculated, and use a measurement only where they say so. The precursor and the process may never have been tried, and volatility wasn't calculated. * marks an adsorbed species, (g) a gas and (s) a solid. Formulas show which atoms are joined, and no multiple bonds.", "caveat": "In rev-vdW-DF2's tests of this slab with Cl, CO and an adatom, a finer k-mesh than the energies' moved an energy of adsorption by up to 0.03 eV (2.3%), a wider cell (where the site was the same) by 0.04 eV (2.8%), and more held layers by 0.11 eV (7.6%), where the percentages are of those energies' mean size.", "series": ["Thermal ALD on Al₃Sc(111) with AlI3 and then H2, in which the metal's precursor changes", "Thermal ALD on Al₃Sc(111) from ScCp2Cl, in which the co-reactant changes", "Thermal ALD from ScCp2Cl and AlI3 and then H2, in which the film or its face changes"], "conditions": "ScCp2Cl at 10 Pa for 2 s, then AlI3 at 100 Pa for 10 s, then H2 at 100 Pa for 10 s, each followed by 5 s in vacuum. Single ScCp2Cl units are in equilibrium with larger molecules, which are taken to land as such units with no barrier. Single AlI3 units are in equilibrium with larger molecules, which are taken to land as such units with no barrier.", "method": {"slab": "The slab was cut from the crystal at rev-vdW-DF2's lattice (a = 4.094 Å), and is 7.3 Å thick, with its lowest 50% of atoms held and Al and Sc outermost. In rev-vdW-DF2 it had the lowest surface energy of 9 endings of 5 low-index faces that aren't polar, each in its smallest cell, at chemical potentials midway between those of the film's equilibria with its two neighbouring solids.", "dft": "Plane-wave PAW DFT in our DFT code. Each adsorbed fragment and each step was calculated alone on a slab about 11 to 14 Å wide. Learned potentials proposed poses and paths, and rev-vdW-DF2 gave the structures and the adsorbates' harmonic vibrations. r²SCAN+rVV10, optB88-vdW and RPBE are single points on those. optB88-vdW is close kin to rev-vdW-DF2, so their agreement shows little. RPBE has no dispersion, and can leave a molecule unbound on those structures, which acts as a false barrier to its landing, so its kinetics means little for bulky precursors.", "network": "The steps were listed by rule: the loss of each ligand, the scissions of small fragments, chosen transfers of H and of ligands, and the ways to volatile products. A step outside that list may be faster. A metal complex or silane that any of our cycles doses is taken only in the pose in which it lands, even where a step makes it on the face. Some have a form that is lower by 0.2 to about 2 eV, so such a step can be far too slow. A larger ligand breaks down only by the one or two routes that a rough search with the learned potential PET-MAD found easiest, and takes H in one order. That choice matters: for one Ru precursor, adding other cycles' carbon fragments cut the growth 7 to 600 times, and the precursor's own deposition thousands of times. The co-reactant by itself runs on all this cycle's steps, which depend on the precursor's ligands, so its own deposit, and whether growth counts as self-limited, can differ greatly between cycles on one face.", "rates": "Harmonic transition-state theory, on the adsorbates' own modes less a saddle's lowest, with those under 50 cm⁻¹ raised to that, and ideal gases with their full entropy. There's no tunnelling, and equivalent paths count once. Diffusion and a molecule's landing in its adsorbed state are assumed to have no barrier. An atom joins or leaves a solid, with no barrier, as a bare adatom. On a flat face a lone one usually lies well above the solid, so the last ligand may leave more easily at a real step or island. A metal atom can also do so with one of the face's O, as at a kink, and in a further run with one halogen. Either can give etching, which may or may not be real. Where DFT's layers of a compound film's own elements, or of Al or Zn, gather into islands, atoms also pass straight between those and the solids, which can speed etching as well as growth, though a step's values are a lone adatom's. Other atoms first have to leave theirs.", "simulation": "Our own mean-field rate equations, with 15 sites a nm² and nothing fitted to measurements, ran from the clean face for up to 100 cycles. Residues can go on building up for thousands, so even a growth that isn't marked as still changing may later fall, or stop. By-products never return, one with a metal, Si or B but no C or H leaves no faster than its vapour pressure in that functional allows (where it isn't also a reactant, and the calculated solids and 100 Pa of O2 can make it up; RPBE's is often many powers of ten above the others', and can give false etching), and the face keeps its structure. In a cycle, residues stay on top and block the face, and a solid that their chemical potentials favour is only noted. The precursor was also run by itself, on the steps that all its cycles on this face share, and once more with its metal's carbides, nitrides, oxides and phosphides free to grow and one atomic layer of the film within reach. Any carbon of its own can also become graphite, with no barrier, in a third such run, and in no other. In those three its own O, and its N except on a nitride, are crowded as its other fragments are. No other solid has a surface of its own, so the model can miss the growth of an oxide that ends a real window. The cycles ended sooner only where they repeated exactly, or were very slow to integrate. Any others are marked as still changing if their deposit varied by over 5% plus 0.005 atoms a nm² in the last 30, unless they swing. A swing's mean can depend on the time steps. The metal and each calculated compound of the film's two elements can grow, with no barrier to nucleation or to mixing, though a bare metal atom reaches a compound only through its pure solid, and one atomic layer of the earlier film can react in each cycle, or in the whole of a reactant's run by itself. Many windows rest on that depth. Bare foreign adatoms that are under 1e-20 a site name no solid, unless the face also holds islands of them, or bare carbon chains.", "crowding": "A fragment's binding weakens as in DFT's layers of it, or of one with the same two or more atoms other than H, and steeply beyond the densest, which a small cell can make too sharp for a large ligand. Any other, and NH3, is raised by the layer's spreading pressure times its van der Waals footprint, and if it's volatile by at most its binding. Any attraction in DFT's layers is left out, unless single atoms gather into islands. A gas with a calculated vapour pressure counts as volatile above 1e-4 Pa, a sharp switch that can itself start or stop the growth. Only this cycle's own layers lend their curves, so another cycle on this face may crowd the same fragment differently. A molecule that may lie on top of the layer takes almost no room, so one that evaporates slowly can pile up past a layer. A metal complex's saddle is raised as its reactants are, and any other by the mean of its two sides. There are no hydrogen bonds between unlike species, so NH3 and H2O are hindered too much. In 5678 of our rev-vdW-DF2 calculations of a fragment or a saddle in a layer of another, made after this rule was chosen, the mean rise was 0.52 eV, and 0.80 eV by this rule, whose mean error was 0.50 eV (77% of the rises' mean size). 40% of those layers were of O, CO, Cl or F, and 75% on pure metals. A full layer can jam, since a step's products need their whole size in it, which can give a false lack of growth. Growth can be very sensitive to those sizes: making one residue 7% smaller cut one cycle's a hundredfold, and giving fragments that differ only in H their own sizes, in place of one, moved some onsets by over 200 K, in several functionals alike. The model also assumes that H crowds only H, that bare metal atoms crowd only each other, that a co-reactant's own O, N, halogen, Si, B, Al or Zn species crowd only each other (but for O beside a halide or oxide precursor), and that all the rest crowd each other. In DFT's layers those groups do crowd each other. The assumption stands in for a real layer's defects and for reactions on top of it, so the groups' amounts can add up to more than a real face holds. One further run has a single group. Where a layer was calculated in two cells, and its lone fragment binds more strongly in the wider one than in the narrower, that gain is left out, as is any smaller repulsion."}, "checks_against_measurements": ["This model missed our pass mark against published processes (70% of each outcome right, and temperatures within 50 K, better than guessing their median and 75% in order). So did an earlier version, whose cases guided its changes. It ran at its own doses, on flat faces, and is fitted to no case, but wasn't built blind to any. Growth counted, self-limited or not, at any temperature that the paper tried, unless one foreign solid stayed favoured. The figures are rev-vdW-DF2's. Its new cases are too few for a pass. Of 6 processes that grew the metal, it grew it in 3, but all of those are just old cases with one more dose. In 6 that grew an oxide or a nitride, it grew no metal, but nothing else either. For 7 precursors, its temperatures of decomposition were a mean 219 K from the published ones (42% of the absolute temperature; +162 K with its sign), or 120 K (23%; +40 K) if their carbon can become graphite, against 85 K for guessing their median. Many of the published ones are only upper bounds, and one is disputed. On the old cases, which are no test of the changes, it grew the metal in 19 of the 24 that did (RPBE in 4, and rev-vdW-DF2 in 2 if every adsorbate crowds every other), and wrongly in 3 of the 11 that didn't. It was off by 78 K (16%; +58 K) in 18 lowest reported temperatures of growth, against 47 K for guessing, and by 267 K (50%; +255 K) in 8 of decomposition, or 126 K (24%; +37 K) with graphite, against 86 K. Temperatures outside 50 to 650 °C count as those ends, and without graphite 9 of the 15 precursors didn't decompose below 650 °C. Most of the processes that grew the metal burn the ligands of Ru, Rh or Ir, and none confirms the model's growth from a chloride, or of a silicide or an aluminide.", "Against the tabulated enthalpies of 26 whole reactions of 12 precursors (halides, carbonyls and RuO₄), for each molecule of precursor, the mean absolute error was 1.57 eV (47% of the mean size) in rev-vdW-DF2, 1.59 (47%) in r²SCAN+rVV10, 1.94 (57%) in optB88-vdW and 1.76 (52%) in RPBE. Every one was too far uphill in every method, so the methods' spread doesn't show this error. VASP repeated three of them in all but RPBE, and was a further 0.05 to 0.36 eV uphill (2% to 13% of the error). In rev-vdW-DF2, 93 differences between them of over 0.3 eV (5.1 on average) were 15% off, and 95% had the right sign. So rev-vdW-DF2 missed our pass mark (0.5 eV and 15%). For 3 that burn two precursors' ligands, the mean absolute error was 5.53 eV (8.9% of the mean size) in rev-vdW-DF2, 4.46 (7.1%) in r²SCAN+rVV10, 5.67 (9.1%) in optB88-vdW and 4.88 (7.8%) in RPBE. So rev-vdW-DF2 missed our pass mark (the same).", "Against 15 barriers of small molecules on Ru, Rh, Ir and NiAl, derived from measurements (three are those of functionals that match molecular beams, one of them RPBE), the mean absolute error was 0.41 eV (46% of the mean size) in rev-vdW-DF2, 0.50 (55%) in r²SCAN+rVV10, 0.35 (39%) in optB88-vdW and 0.16 (18%) in RPBE. On average rev-vdW-DF2 put the 7 from the gas 0.56 eV (77%) too low, the 5 splittings on the surface 0.29 eV (31%) too low and the 3 recombinations 0.28 eV (22%) too high. In rev-vdW-DF2, 29 differences between them of over 0.2 eV (0.87 on average) were 58% off, and 86% had the right sign. So rev-vdW-DF2 missed our pass mark (0.2 eV and 25%, with differences under 50% off and 85% right in sign). RPBE met it. Trends between faces are barely tested. No measured case had a halogen, a precursor or a large ligand, or was on Mo or a silicide.", "Against 9 binding energies of H, O and small molecules on Ru, Rh and Ir, derived from measurements, the mean absolute error was 0.33 eV (29% of the mean size) in rev-vdW-DF2, 0.49 (43%) in r²SCAN+rVV10, 0.33 (29%) in optB88-vdW and 0.29 (25%) in RPBE. In rev-vdW-DF2, all of them were too strong. RPBE's error is mostly that of NH₃ and two alkanes, which it binds too weakly or not at all. In rev-vdW-DF2, 7 differences between them of over 0.2 eV (0.61 on average) were 25% off, and 100% had the right sign. So rev-vdW-DF2 missed our pass mark (0.2 eV and 25%, with differences under 50% off and 85% right in sign). Trends between faces are barely tested. No measured case had a halogen, a precursor or a large ligand, or was on Mo or a compound."], "this_network": {"fragments": 89, "steps": {"with a saddle": 114, "with no saddle on their lowest proposed path": 6, "with an estimated top": 4, "dropped, since a fragment of theirs falls apart by itself": 2}, "layers": 13}, "how_steps_are_given": "Each functional's list is the reaction energy and the barrier (electronic, in eV), and log10 of the rate constant per second at 200, 300 and 400 °C. All are for the bare face, and count from reactants that lie apart, so crowding changes them. A rate is the constant times each reactant's coverage, and a landing's is for one site at its dose's pressure. The bonds and the prefactor are rev-vdW-DF2's, and the prefactor goes with the electronic barrier at 300 °C. The lists of fastest steps rank only scissions, chosen transfers and desorption, and not additions or most other reverse steps, which may be faster.", "cycle": {"simulation": "rev-vdW-DF2's at 400 °C", "outcome": "etching, with solid C favoured; a dose converts or removes nearly all of the main solid within reach, so the amounts may depend on that assumed depth", "route": "A closed route for one unit of film, which doesn't run at any useful rate. It's pieced together from the commonest steps in any of that simulation's cycles, with a preference for taking up a co-reactant and for ordinary by-products.", "net": {"reaction": "ScCp2Cl(g) + 2 [AlI3]2(g) + 7 H2(g) → Al3Sc(s) + AlCl(g) + 2 CpH(g) + 12 HI(g)", "electronic energy, and free energy at 200, 300 and 400 °C with each gas at 1 bar, in eV": {"rev-vdW-DF2": [15.7, 11.58, 10.8, 10.05], "r²SCAN+rVV10": [17.1, 12.99, 12.21, 11.45], "optB88-vdW": [16.62, 12.5, 11.72, 10.97], "RPBE": [14.41, 10.3, 9.52, 8.76]}, "agreement": "The functionals agree on the sign at 300 °C, where they differ by up to 2.69 eV, or 24% of its mean size.", "by_other_methods": {"about": "Enthalpy at 298 K, partly from measurement. The gases and the solid's free atoms are in each method, in Gaussians, with rev-vdW-DF2's vibrations. The atoms condense by their elements' measured enthalpies of sublimation (CRC Handbook, 2000), and a compound forms from its elements in rev-vdW-DF2. It has no spin–orbit coupling, whose lowering of a heavy atom would put deposition further downhill. No rate or simulation uses it. Against the tabulated enthalpies of 12 reductions of gaseous halides and oxides by H₂, the mean absolute error was 0.46 eV (20% of the mean size) in ωB97M-V, 0.55 (23%) in ωB97M(2) and 0.35 (15%) in CCSD(T). So ωB97M-V missed our pass mark (0.5 eV and 15%). On the 26 reactions by which the slabs' methods were checked, the mean absolute error was 0.72 eV (21% of the mean size) in ωB97M-V, 0.85 (25%) in ωB97M(2) and 0.32 (9.4%) in CCSD(T). On the 3 that burn ligands, the mean absolute error was 1.68 eV (2.7% of the mean size) in ωB97M-V, 1.68 (2.7%) in ωB97M(2) and 0.32 (2.1%) in CCSD(T) (on the 1 that gave a value). No scored case had Rh or Ir.", "enthalpy_at_25_°C_eV": {"CCSD(T)": 16.67, "ωB97M-V": 16.12, "ωB97M(2)": 16.61}}}, "doses": [{"dose": "ScCp2Cl", "sum": "3 Al3Sc(s) + ScCp2Cl(g) → 4 ScAl2(s) + AlCl(g) + 2 cyclo[CCCHCHCH]* + 2 H2(g)", "steps": [{"step": "ScCp2Cl(g) → ScCp2Cl*", "rev-vdW-DF2": [-1.4, 0.0, 2.9, 3.7, 3.7], "r²SCAN+rVV10": [-1.41, 0.0, 2.2, 3.5, 3.7], "optB88-vdW": [-1.51, 0.0, 2.3, 3.5, 3.7], "RPBE": [-0.16, 0.0, 0.2, 0.1, 0.1]}, {"step": "ScCp2Cl* → Sc(cyclo[CCHCHCHCH])CpCl* + H*", "rev-vdW-DF2": [-0.92, 0.59, 7.9, 8.7, 9.3], "r²SCAN+rVV10": [-0.94, 0.58, 8.0, 8.8, 9.3], "optB88-vdW": [-0.83, 0.68, 7.0, 7.9, 8.6], "RPBE": [-0.19, 1.12, 2.3, 4.0, 5.3], "bonds_at_the_saddle": "C–H 1.34 Å", "log10_prefactor": 13.9}, {"step": "Sc(cyclo[CCHCHCHCH])CpCl* → ScCpCl* + cyclo[CCHCHCHCH]*", "rev-vdW-DF2": [0.24, 0.66, 5.6, 6.9, 7.7], "r²SCAN+rVV10": [0.19, 0.67, 5.5, 6.8, 7.7], "optB88-vdW": [0.24, 0.65, 5.8, 7.0, 7.9], "RPBE": [-0.07, 0.49, 7.4, 8.3, 9.0], "bonds_at_the_saddle": "Sc–C 3.43 Å", "log10_prefactor": 12.7}, {"step": "ScCpCl* → Sc(Cp)* + Cl*", "rev-vdW-DF2": [0.72, 0.73, 4.9, 6.2, 7.1], "r²SCAN+rVV10": [0.74, 0.76, 4.5, 5.9, 6.9], "optB88-vdW": [0.76, 0.77, 4.4, 5.8, 6.8], "RPBE": [0.78, 0.82, 3.9, 5.4, 6.5], "bonds_at_the_saddle": "Sc–Cl 4.56 Å", "log10_prefactor": 12.6}, {"step": "Sc(Cp)* → Sc(cyclo[CCHCHCHCH])* + H*", "rev-vdW-DF2": [0.12, 1.15, 2.2, 4.0, 5.3], "r²SCAN+rVV10": [0.14, 1.26, 1.0, 3.0, 4.5], "optB88-vdW": [0.14, 1.18, 1.8, 3.7, 5.1], "RPBE": [0.51, 1.38, -0.2, 2.0, 3.6], "bonds_at_the_saddle": "C–H 1.72 Å", "log10_prefactor": 14.1}, {"step": "Sc(cyclo[CCHCHCHCH])* → Sc* + cyclo[CCHCHCHCH]*", "note": "Its top is the highest of several saddles.", "rev-vdW-DF2": [1.2, 1.77, -6.0, -2.7, -0.4], "r²SCAN+rVV10": [1.34, 2.02, -8.7, -4.9, -2.3], "optB88-vdW": [1.21, 1.75, -5.8, -2.5, -0.2], "RPBE": [1.36, 1.96, -8.1, -4.4, -1.8], "bonds_at_the_saddle": "Sc–C 3.63 Å", "log10_prefactor": 12.8}, {"step": "cyclo[CCHCHCHCH]* → cyclo[CCCHCHCH]* + H*", "times": "2", "rev-vdW-DF2": [-0.12, 1.28, 0.8, 3.0, 4.5], "r²SCAN+rVV10": [-0.16, 1.32, 0.5, 2.7, 4.2], "optB88-vdW": [-0.16, 1.3, 0.7, 2.8, 4.3], "RPBE": [0.02, 1.38, -0.2, 2.1, 3.8], "bonds_at_the_saddle": "C–H 1.64 Å", "log10_prefactor": 14.3}, {"step": "2 H* → H2*", "times": "2", "note": "Its top is the highest of several saddles.", "rev-vdW-DF2": [0.59, 1.05, 2.3, 4.3, 5.6], "r²SCAN+rVV10": [0.71, 1.14, 1.3, 3.5, 4.9], "optB88-vdW": [0.6, 1.1, 1.8, 3.8, 5.2], "RPBE": [0.52, 1.03, 2.5, 4.4, 5.8], "bonds_at_the_saddle": "H–H 1.01 Å", "log10_prefactor": 13.5}, {"step": "H2* → H2(g)", "times": "2", "rev-vdW-DF2": [0.28, 0.28, 11.8, 12.1, 12.3], "r²SCAN+rVV10": [0.3, 0.3, 11.5, 11.9, 12.2], "optB88-vdW": [0.27, 0.27, 11.9, 12.2, 12.4], "RPBE": [0.09, 0.09, 13.0, 13.1, 13.1], "log10_prefactor": 14.6}, {"step": "Sc* → Sc(s)", "reaction_energy_eV": {"rev-vdW-DF2": -0.43, "r²SCAN+rVV10": -0.4, "optB88-vdW": -0.45, "RPBE": -0.41}}, {"step": "Al3Sc(s) → ScAl2(s) + Al*", "times": "3", "reaction_energy_eV": {"rev-vdW-DF2": 0.48, "r²SCAN+rVV10": 0.39, "optB88-vdW": 0.41, "RPBE": 0.42}}, {"step": "1/2 Sc(s) + Al* → 1/2 ScAl2(s)", "times": "2", "reaction_energy_eV": {"rev-vdW-DF2": -0.8, "r²SCAN+rVV10": -0.86, "optB88-vdW": -0.74, "RPBE": -0.82}}, {"step": "Al* + Cl* → AlCl*", "rev-vdW-DF2": [0.08, 0.31, 9.5, 10.1, 10.5], "r²SCAN+rVV10": [0.01, 0.44, 8.1, 8.9, 9.5], "optB88-vdW": [0.09, 0.29, 9.7, 10.3, 10.7], "RPBE": [-0.24, 0.25, 10.1, 10.6, 10.9], "bonds_at_the_saddle": "Al–Cl 2.91 Å", "log10_prefactor": 12.8}, {"step": "AlCl* → AlCl(g)", "rev-vdW-DF2": [2.0, 2.0, -4.9, -1.3, 1.1], "r²SCAN+rVV10": [2.52, 2.52, -10.4, -5.9, -2.7], "optB88-vdW": [1.95, 1.95, -4.3, -0.8, 1.6], "RPBE": [1.8, 1.8, -2.7, 0.4, 2.7], "log10_prefactor": 16.3}]}, {"dose": "AlI3", "sum": "4 ScAl2(s) + 2 [AlI3]2(g) → 4 Al3Sc(s) + 12 I*", "steps": [{"step": "[AlI3]2(g) → 2 AlI3*", "times": "2", "rev-vdW-DF2": [-4.04, 0.0, 3.1, 1.4, 0.2], "r²SCAN+rVV10": [-3.93, 0.0, 4.0, 2.5, 1.1], "optB88-vdW": [-4.05, 0.0, 3.4, 1.7, 0.4], "RPBE": [-1.91, 0.0, -0.9, -1.9, -2.6]}, {"step": "AlI3* → AlI2* + I*", "times": "4", "rev-vdW-DF2": [-0.07, 0.19, 10.4, 10.7, 11.0], "r²SCAN+rVV10": [-0.09, 0.18, 10.4, 10.8, 11.0], "optB88-vdW": [-0.05, 0.2, 10.3, 10.6, 10.9], "RPBE": [-0.08, 0.14, 10.9, 11.1, 11.3], "bonds_at_the_saddle": "Al–I 3.14 Å", "log10_prefactor": 12.4}, {"step": "AlI2* → AlI* + I*", "times": "4", "rev-vdW-DF2": [-0.18, 0.08, 11.6, 11.7, 11.8], "r²SCAN+rVV10": [-0.33, 0.04, 12.0, 12.1, 12.1], "optB88-vdW": [-0.16, 0.09, 11.5, 11.7, 11.8], "RPBE": [-0.38, 0.0, 13.0, 13.0, 12.9], "bonds_at_the_saddle": "Al–I 3.06 Å", "log10_prefactor": 12.4}, {"step": "AlI* → Al* + I*", "times": "4", "rev-vdW-DF2": [-0.26, 0.03, 12.3, 12.3, 12.3], "r²SCAN+rVV10": [-0.19, 0.21, 10.3, 10.7, 11.0], "optB88-vdW": [-0.24, 0.02, 12.4, 12.4, 12.4], "RPBE": [0.08, 0.33, 9.0, 9.6, 10.0], "bonds_at_the_saddle": "Al–I 3.23 Å", "log10_prefactor": 12.5}, {"step": "ScAl2(s) + Al* → Al3Sc(s)", "times": "4", "reaction_energy_eV": {"rev-vdW-DF2": -0.48, "r²SCAN+rVV10": -0.39, "optB88-vdW": -0.41, "RPBE": -0.42}}]}, {"dose": "H2", "sum": "2 cyclo[CCCHCHCH]* + 9 H2(g) + 12 I* → 2 CpH(g) + 12 HI(g)", "steps": [{"step": "H2(g) → H2*", "times": "9", "rev-vdW-DF2": [-0.28, 0.0, 5.8, 5.7, 5.7], "r²SCAN+rVV10": [-0.3, 0.0, 5.8, 5.7, 5.7], "optB88-vdW": [-0.27, 0.0, 5.8, 5.7, 5.7], "RPBE": [-0.09, 0.0, 4.9, 5.0, 5.1]}, {"step": "H2* → 2 H*", "times": "9", "note": "Its top is the highest of several saddles.", "rev-vdW-DF2": [-0.59, 0.46, 8.2, 8.9, 9.3], "r²SCAN+rVV10": [-0.71, 0.43, 8.6, 9.2, 9.6], "optB88-vdW": [-0.6, 0.5, 7.8, 8.5, 9.1], "RPBE": [-0.52, 0.52, 7.7, 8.4, 8.9], "bonds_at_the_saddle": "H–H 1.01 Å", "log10_prefactor": 12.9}, {"step": "cyclo[CCCHCHCH]* + H* → cyclo[CCHCHCHCH]*", "times": "2", "rev-vdW-DF2": [0.12, 1.4, -1.3, 1.3, 3.1], "r²SCAN+rVV10": [0.16, 1.47, -2.1, 0.6, 2.5], "optB88-vdW": [0.16, 1.46, -1.9, 0.8, 2.7], "RPBE": [-0.02, 1.35, -0.8, 1.7, 3.4], "bonds_at_the_saddle": "C–H 1.64 Å", "log10_prefactor": 13.6}, {"step": "H* + I* → HI*", "times": "12", "rev-vdW-DF2": [1.83, 1.94, -6.6, -3.0, -0.5], "r²SCAN+rVV10": [1.99, 2.08, -8.1, -4.2, -1.5], "optB88-vdW": [1.85, 1.96, -6.9, -3.2, -0.6], "RPBE": [1.68, 1.77, -4.9, -1.6, 0.8], "bonds_at_the_saddle": "I–H 1.65 Å", "log10_prefactor": 14.0}, {"step": "HI* → HI(g)", "times": "12", "rev-vdW-DF2": [0.53, 0.53, 9.3, 10.1, 10.7], "r²SCAN+rVV10": [0.53, 0.53, 9.4, 10.2, 10.8], "optB88-vdW": [0.56, 0.56, 9.0, 9.9, 10.5], "RPBE": [0.1, 0.1, 13.0, 13.1, 13.1], "log10_prefactor": 14.8}, {"step": "ScCp2* → Sc(Cp)* + (Cp)*", "times": "2", "rev-vdW-DF2": [-0.07, 0.57, 6.9, 8.0, 8.7], "r²SCAN+rVV10": [-0.07, 0.66, 5.9, 7.2, 8.1], "optB88-vdW": [-0.05, 0.58, 6.8, 7.9, 8.7], "RPBE": [-0.24, 0.45, 8.2, 9.0, 9.6], "bonds_at_the_saddle": "Sc–C 4.16 Å", "log10_prefactor": 13.0}, {"step": "Sc(Cp)* + cyclo[CCHCHCHCH]* → Sc(cyclo[CCHCHCHCH])(Cp)*", "times": "2", "note": "Its top is the highest of several saddles.", "rev-vdW-DF2": [-0.46, 0.56, 6.6, 7.6, 8.4], "r²SCAN+rVV10": [-0.5, 0.63, 5.8, 7.0, 7.8], "optB88-vdW": [-0.48, 0.56, 6.6, 7.6, 8.4], "RPBE": [-0.36, 0.62, 5.9, 7.1, 7.9], "bonds_at_the_saddle": "Sc–C 3.39 Å", "log10_prefactor": 12.5}, {"step": "Sc(cyclo[CCHCHCHCH])(Cp)* + H* → ScCp2*", "times": "2", "rev-vdW-DF2": [0.42, 1.24, 0.2, 2.5, 4.1], "r²SCAN+rVV10": [0.52, 1.33, -0.6, 1.8, 3.5], "optB88-vdW": [0.43, 1.29, -0.3, 2.1, 3.7], "RPBE": [0.29, 1.22, 0.5, 2.7, 4.3], "bonds_at_the_saddle": "C–H 1.35 Å", "log10_prefactor": 13.5}, {"step": "(Cp)* + H* → CpH*", "times": "2", "rev-vdW-DF2": [0.85, 1.19, 0.2, 2.4, 3.9], "r²SCAN+rVV10": [0.86, 1.19, 0.2, 2.4, 3.9], "optB88-vdW": [0.89, 1.27, -0.6, 1.7, 3.3], "RPBE": [0.85, 1.27, -0.6, 1.7, 3.3], "bonds_at_the_saddle": "C–H 1.44 Å", "log10_prefactor": 12.8}, {"step": "CpH* → CpH(g)", "times": "2", "rev-vdW-DF2": [1.23, 1.23, 5.1, 7.3, 8.8], "r²SCAN+rVV10": [1.31, 1.31, 4.3, 6.6, 8.2], "optB88-vdW": [1.2, 1.2, 5.5, 7.6, 9.0], "RPBE": [0.12, 0.12, 13.0, 13.1, 13.1], "log10_prefactor": 18.2}]}]}, "competing_reactions": {"fastest_steps_of_each_reactant_and_ligand": {"ScCp2Cl*": [{"step": "ScCp2Cl* → ScCpCl* + (Cp)*", "note": "Its top is the highest of several saddles.", "rev-vdW-DF2": [-0.8, 0.22, 10.4, 10.7, 11.0], "r²SCAN+rVV10": [-0.8, 0.26, 10.0, 10.4, 10.7], "optB88-vdW": [-0.7, 0.25, 10.1, 10.5, 10.8], "RPBE": [-0.57, 0.65, 5.8, 7.0, 7.8], "bonds_at_the_saddle": "Sc–C 2.44 Å", "log10_prefactor": 12.7}, {"step": "ScCp2Cl* → ScCp2* + Cl*", "rev-vdW-DF2": [-0.01, 0.23, 10.2, 10.5, 10.8], "r²SCAN+rVV10": [0.01, 0.25, 9.9, 10.4, 10.7], "optB88-vdW": [0.11, 0.29, 9.5, 10.0, 10.4], "RPBE": [0.45, 0.49, 7.5, 8.3, 8.9], "bonds_at_the_saddle": "Sc–Cl 3.58 Å", "log10_prefactor": 12.6}, {"step": "ScCp2Cl* + AlI2* → ScCp2* + AlClI2*", "rev-vdW-DF2": [-0.01, 0.34, 9.3, 9.9, 10.3], "r²SCAN+rVV10": [0.0, 0.34, 9.3, 9.9, 10.3], "optB88-vdW": [0.09, 0.36, 9.1, 9.7, 10.2], "RPBE": [0.43, 0.59, 6.6, 7.7, 8.4], "bonds_at_the_saddle": "Sc–Cl 4.57 Å, Cl–Al 3.03 Å", "log10_prefactor": 12.9}, {"step": "ScCp2Cl* → ScCp2Cl(g)", "rev-vdW-DF2": [1.4, 1.4, 3.4, 5.9, 7.5], "r²SCAN+rVV10": [1.41, 1.41, 3.3, 5.8, 7.4], "optB88-vdW": [1.51, 1.51, 2.2, 4.9, 6.7], "RPBE": [0.16, 0.16, 13.0, 13.1, 13.1], "log10_prefactor": 18.2}], "AlI3*": [{"step": "AlI3* → AlI2* + I*", "values": "as above"}, {"step": "ScCp2Cl* + AlI3* → ScCp2* + AlClI3*", "note": "In DFT further bonds parted beyond its top.", "rev-vdW-DF2": [0.76, 0.78, 4.5, 5.9, 6.9], "r²SCAN+rVV10": [0.76, 0.86, 3.6, 5.2, 6.3], "optB88-vdW": [0.8, 0.81, 4.2, 5.7, 6.7], "RPBE": [1.02, 1.04, 1.8, 3.7, 5.0], "bonds_at_the_saddle": "Sc–Cl 4.57 Å, Cl–Al 3.18 Å", "log10_prefactor": 12.8}, {"step": "AlI3* → AlI3(g)", "rev-vdW-DF2": [2.52, 2.52, -9.4, -4.9, -1.7], "r²SCAN+rVV10": [2.53, 2.53, -9.5, -5.0, -1.8], "optB88-vdW": [2.54, 2.54, -9.6, -5.0, -1.9], "RPBE": [1.27, 1.27, 4.0, 6.1, 7.6], "log10_prefactor": 17.3}], "H2*": [{"step": "H2* → H2(g)", "values": "as above"}, {"step": "H2* → 2 H*", "values": "as above"}, {"step": "H2* + Cl* → HCl* + H*", "rev-vdW-DF2": [1.23, 1.35, -1.0, 1.3, 2.9], "r²SCAN+rVV10": [1.2, 1.35, -1.0, 1.3, 2.9], "optB88-vdW": [1.27, 1.4, -1.5, 0.9, 2.5], "RPBE": [1.09, 1.26, 0.0, 2.1, 3.6], "bonds_at_the_saddle": "H–H 1.11 Å, H–Cl 1.50 Å", "log10_prefactor": 13.2}], "(Cp)*": [{"step": "(Cp)* → cyclo[CCHCHCHCH]* + H*", "rev-vdW-DF2": [0.12, 1.62, -2.6, 0.1, 2.0], "r²SCAN+rVV10": [0.05, 1.63, -2.7, 0.0, 1.9], "optB88-vdW": [0.1, 1.68, -3.2, -0.4, 1.6], "RPBE": [0.31, 1.75, -4.0, -1.0, 1.0], "bonds_at_the_saddle": "C–H 1.67 Å", "log10_prefactor": 14.3}]}, "the_precursor_alone": {"about": "One dose and purge of the precursor on the clean face at 400 °C, in rev-vdW-DF2's simulation.", "gases_given_off_less_taken_up_per_nm2": {"H2(g)": 6.0, "ScCp2Cl(g)": -1.6, "ScCl3(g)": 0.52, "C2H2(g)": 0.12, "CpH(g)": 0.014}, "left_on_each_nm2": {"C2*": 5.2, "Sc(cyclo[CCHCHCHCH])*": 0.5, "cyclo[CCCHCHCH]*": 0.33, "C*": 0.23, "Al*": 0.13}, "one_of_its_routes": "ScCp2Cl(g) → 2/3 Sc(cyclo[CCHCHCHCH])* + 1/3 ScCl3(g) + 4/3 cyclo[CCCHCHCH]* + 5/3 H2(g)", "steps": [{"step": "ScCp2Cl(g) → ScCp2Cl*", "values": "as above"}, {"step": "ScCp2Cl* → Sc(cyclo[CCHCHCHCH])CpCl* + H*", "times": "4/3", "values": "as above"}, {"step": "Sc(cyclo[CCHCHCHCH])CpCl* → ScCpCl* + cyclo[CCHCHCHCH]*", "times": "4/3", "values": "as above"}, {"step": "ScCpCl* → Sc(Cp)* + Cl*", "times": "2/3", "values": "as above"}, {"step": "ScCpCl* → ScCl* + (Cp)*", "times": "1/3", "note": "Its top is the highest of several saddles.", "rev-vdW-DF2": [0.93, 1.63, -4.6, -1.6, 0.5], "r²SCAN+rVV10": [1.09, 1.92, -7.7, -4.1, -1.6], "optB88-vdW": [0.99, 1.67, -5.0, -1.9, 0.3], "RPBE": [1.27, 1.96, -8.1, -4.4, -1.9], "bonds_at_the_saddle": "Sc–C 4.20 Å", "log10_prefactor": 12.8}, {"step": "ScCpCl* + (Cp)* → ScCp2Cl*", "times": "1/3", "note": "Its top is the highest of several saddles.", "rev-vdW-DF2": [0.8, 1.02, 1.4, 3.2, 4.6], "r²SCAN+rVV10": [0.8, 1.06, 1.0, 2.9, 4.3], "optB88-vdW": [0.7, 0.95, 2.2, 3.9, 5.1], "RPBE": [0.57, 1.22, -0.7, 1.5, 3.1], "bonds_at_the_saddle": "Sc–C 2.44 Å", "log10_prefactor": 12.3}, {"step": "Sc(Cp)* → Sc(cyclo[CCHCHCHCH])* + H*", "times": "2/3", "values": "as above"}, {"step": "cyclo[CCHCHCHCH]* → cyclo[CCCHCHCH]* + H*", "times": "4/3", "values": "as above"}, {"step": "ScCl* + Cl* → ScCl2*", "times": "1/3", "rev-vdW-DF2": [-0.86, 0.0, 12.4, 12.4, 12.4], "r²SCAN+rVV10": [-0.91, 0.02, 12.2, 12.2, 12.2], "optB88-vdW": [-0.89, 0.0, 12.5, 12.5, 12.4], "RPBE": [-0.91, 0.0, 12.5, 12.5, 12.5], "bonds_at_the_saddle": "Sc–Cl 3.76 Å", "log10_prefactor": 12.4}, {"step": "ScCl2* + Cl* → ScCl3*", "times": "1/3", "rev-vdW-DF2": [-0.65, 0.05, 11.9, 12.0, 12.1], "r²SCAN+rVV10": [-0.67, 0.07, 11.7, 11.9, 12.0], "optB88-vdW": [-0.69, 0.03, 12.1, 12.2, 12.2], "RPBE": [-0.68, 0.02, 12.2, 12.2, 12.3], "bonds_at_the_saddle": "Sc–Cl 3.60 Å", "log10_prefactor": 12.4}, {"step": "ScCl3* → ScCl3(g)", "times": "1/3", "rev-vdW-DF2": [2.97, 2.97, -13.3, -8.0, -4.3], "r²SCAN+rVV10": [3.12, 3.12, -14.9, -9.3, -5.4], "optB88-vdW": [3.06, 3.06, -14.2, -8.7, -4.9], "RPBE": [1.82, 1.82, -1.0, 2.2, 4.4], "log10_prefactor": 18.2}, {"step": "2 H* → H2*", "times": "5/3", "values": "as above"}, {"step": "H2* → H2(g)", "times": "5/3", "values": "as above"}]}, "by_thermodynamics": {"about": "Each reactant's most favourable overall reaction by itself or with the film, whatever its rate, among the calculated solids and this network's gases, by rev-vdW-DF2's free energy at 300 °C.", "ScCp2Cl": {"reaction": "22/5 Al3Sc(s) + ScCp2Cl(g) → 33/10 Al4C3(s) + 0.03333 Sc2C3(s) + 1/3 ScCl3(s) + 5 ScH2(s)", "electronic energy, and free energy at 200, 300 and 400 °C with each gas at 1 bar, in eV": {"rev-vdW-DF2": [-6.6, -5.93, -5.55, -5.18], "r²SCAN+rVV10": [-7.92, -7.25, -6.87, -6.5], "optB88-vdW": [-8.66, -7.99, -7.61, -7.24], "RPBE": [-1.02, -0.35, 0.03, 0.4]}, "agreement": "The functionals disagree on the sign at 300 °C, where they differ by up to 7.64 eV, or 152% of its mean size."}, "AlI3": {"reaction": "Al3Sc(s) + AlI3(g) → ScI3(s) + 4 Al(s)", "electronic energy, and free energy at 200, 300 and 400 °C with each gas at 1 bar, in eV": {"rev-vdW-DF2": [-1.68, -0.82, -0.65, -0.49], "r²SCAN+rVV10": [-2.0, -1.14, -0.98, -0.82], "optB88-vdW": [-1.82, -0.96, -0.79, -0.63], "RPBE": [-0.49, 0.37, 0.53, 0.69]}, "agreement": "The functionals disagree on the sign at 300 °C, where they differ by up to 1.51 eV, or 205% of its mean size."}, "H2": "none"}, "decomposition_in_the_gas": {"method": "Single points in Gaussian bases in our DFT code, on PBE0-D3(BJ) structures, for the single steps that a search with the learned potential OrbMol-v2 found likeliest. Saddles have transition-state theory's rates, and bonds that break without one a ceiling, from rejoining at every collision. The rates are for 10 Pa of the vapour in 100 Pa of N2, and are forward ones alone, so less is lost where the products rejoin. Surfaces, chains and routes of several steps aren't counted, and can be far faster. Against 5 measured rates of silanes' and aluminium alkyls' eliminations at high pressure, the rates were off by a mean factor of 18.1 in ωB97M-V, 19.8 in PBE0-D3(BJ) and 86.0 in r²SCAN-D4. As free-energy barriers, in ωB97M-V, 8 differences between them of over 0.2 eV (0.68 on average) were 29% off, and 100% had the right sign. So ωB97M-V missed our pass mark (tenfold, with differences under 50% off and 85% right in sign). No transition metal's rate was checked, nor the slowing at low pressure. These rates aren't in the simulation.", "ScCp2Cl": {"fastest_at_400_°C": "ScCp2Cl → ScCpCl + Cp", "log10 of a ceiling on the calculated channels' forward rate per second at 200, 300 and 400 °C": {"ωB97M-V": [-24.9, -15.9, -10.5], "PBE0-D3(BJ)": [-24.1, -15.6, -10.2], "r²SCAN-D4": [-23.8, -15.5, -10.1], "ωB97M(2)": [-27.9, -18.3, -12.4], "CCSD(T)": [-27.6, -18.1, -12.3]}, "notes_on_the_results": {"doubts": ["The splitting of Sc2Cp4Cl2 isn't counted as decomposition. In ωB97M-V, under 0.1% of the formula units in 10 Pa are single ScCp2Cl at 100 °C, and 99.9% at 400 °C. The total lacks their reactions with each other, and the oligomers' own channels."]}}, "AlI3": {"fastest_at_400_°C": "AlI3 → AlI2 + I", "log10 of a ceiling on the calculated channels' forward rate per second at 200, 300 and 400 °C": {"ωB97M-V": [-21.0, -15.3, -11.3], "PBE0-D3(BJ)": [-20.9, -15.2, -11.2], "r²SCAN-D4": [-20.4, -14.8, -10.9], "ωB97M(2)": [-22.0, -16.1, -12.0], "CCSD(T)": [-21.9, -16.1, -12.0]}, "notes_on_the_results": {"doubts": ["The splitting of Al2I6 isn't counted as decomposition. In ωB97M-V, 14.1% of the formula units in 10 Pa are single AlI3 at 100 °C, and 100% at 400 °C. The total lacks their reactions with each other, and the oligomers' own channels."]}}, "H2": {"fastest_at_400_°C": "H2 → 2 H", "log10 of a ceiling on the calculated channels' forward rate per second at 200, 300 and 400 °C": {"ωB97M-V": [-39.8, -31.6, -25.8], "PBE0-D3(BJ)": [-38.0, -30.1, -24.5], "r²SCAN-D4": [-39.4, -31.3, -25.6], "ωB97M(2)": [-39.8, -31.6, -25.8], "CCSD(T)": [-40.2, -31.9, -26.1]}}}}, "simulated_growth": {"about": "Simulated every 25 °C. Growth is the metal's atoms a nm² in the last cycle, and counts from 0.15. It's unlimited, as in chemical vapour deposition, if it's over 30 or if a dose of the precursor by itself still deposits over a quarter as much after 200 to 1,900 s of it, on the shared steps, which lack any traps or routes that this cycle's add. That deposit may then still be changing, by tenfold or more. What one reactant deposits otherwise is named at about that share, and etching is a net loss of the metal. Such rates assume an endless supply of gas. Self-limited growth needn't be saturated, since the cycle may clear the residues that stop a reactant by itself. A window is where growth is self-limited, the metal's share of the deposit is within 9 at.% of the film's, the precursor doesn't go on depositing with its residues, and no foreign solid is named. One is named only if it's favoured at the end of every dose (in unlimited growth, of the precursor's), among the elements and the incomplete set of compounds, nearly all binary, that were calculated. The face also has to hold over one atom a nm² of each of its foreign elements, even if only in whole ligands, so a solid may be favoured within a window too. Of several, the one that gains most for each of its atoms is named, though another may be more stable. All four functionals put every checked deposition from a halide, a carbonyl or RuO4 too far uphill, by about half of its enthalpy's mean size, so a lack of growth, or etching, may be false even where they agree.", "doubt": "The precursor's carbon has no sink in the model's main runs, so any that stays shuts the face, and limits the growth by assumption. A lack of deposition by the precursor alone, or a window's upper end, is therefore no sign that it's stable. In the other limit, if its carbon can also become graphite with no barrier, which may be too easy, the precursor alone first goes on depositing at 350 °C in rev-vdW-DF2. Only bare C atoms and chains become graphite, so any other fragments can jam the face, and delay that by over 100 K. ScI3 leaves as fast as its vapour pressure in the model allows at 250 to 300 °C in rev-vdW-DF2; 300 to 375 °C in optB88-vdW. That rate is an upper bound, and the pressure can be several powers of ten off, so any etching, onset or end of growth there is unsure. In rev-vdW-DF2 at 325 to 400 °C a dose converts or removes nearly all of the main solid in the one layer within reach, so with a deeper reach it might go on.", "rev-vdW-DF2": {"outcomes": {"50 to 150 °C": "no growth of Al3Sc, with solid ScI3 favoured", "175 to 250 °C": "no growth of Al3Sc, with solid C favoured", "275 to 300 °C": "etching, with solid C favoured", "325 to 650 °C": "etching, with solid C favoured; a dose converts or removes nearly all of the main solid within reach, so the amounts may depend on that assumed depth"}, "°C": [100, 150, 200, 250, 300, 350, 400], "Sc in a cycle": [0, 0, 0, -0.044, -1.3, -3.8, -3.8], "Al in a cycle": [0, 0, -0.011, -0.13, -3.9, -11, -11], "Sc from the precursor alone, with no sink for its carbon": [0, 0, 0, 0, 0.0086, 0, 0], "Sc from the precursor alone, if its residues can form solids, and its carbon graphite, with no barrier": [0, 0, 0, 0, 0.021, 0.42, 2.7], "still_changing_in_the_last_cycle": "225 °C", "C left in broken ligands by its first dose": [7.6, 8.3, 8.2, 8.1, 9.6, 15, 15], "at_250_°C_where_the_cycles_give_no_growth": {"left_on_each_nm2": {"ScI3*": 2.2, "Sc(cyclo[CCHCHCHCH])(Cp)*": 1.6, "Sc(cyclo[CCHCHCHCH])*": 0.49, "cyclo[CCCHCHCH]*": 0.42}}}, "r²SCAN+rVV10": {"outcomes": {"50 to 175 °C": "no growth of Al3Sc, with solid ScI3 favoured", "200 to 375 °C": "no growth of Al3Sc, with solid C favoured", "400 to 425 °C": "etching, with solid C favoured", "450 to 650 °C": "etching, with solid C favoured; a dose converts or removes nearly all of the main solid within reach, so the amounts may depend on that assumed depth"}, "°C": [100, 150, 200, 250, 300, 350, 400], "Sc in a cycle": [0, 0, 0, 0, -0.0077, -0.044, -0.51], "Al in a cycle": [0, 0, 0, -0.0056, -0.023, -0.13, -1.5], "Sc from the precursor alone, with no sink for its carbon": [0, 0, 0, 0, 0, 0, 0.013], "Sc from the precursor alone, if its residues can form solids, and its carbon graphite, with no barrier": [0, 0, 0, 0, 0, 0, 0.1], "C left in broken ligands by its first dose": [7.0, 8.3, 8.2, 8.0, 7.6, 7.4, 11], "at_375_°C_where_the_cycles_give_no_growth": {"left_on_each_nm2": {"Al*": 5.6, "I*": 2.8, "Sc(cyclo[CCHCHCHCH])*": 2.7, "C*": 1.4}}}, "optB88-vdW": {"outcomes": {"50 to 175 °C": "no growth of Al3Sc, with solid ScI3 favoured", "200 °C": "no growth of Al3Sc, with solid C favoured", "225 °C": "no growth of Al3Sc, with solid Sc2C3 favoured", "250 to 300 °C": "no growth of Al3Sc, with solid Sc4C3 favoured", "325 °C": "etching, with solid Sc4C3 favoured", "350 °C": "etching, with solid Sc2C3 favoured; a dose converts or removes nearly all of the main solid within reach, so the amounts may depend on that assumed depth", "375 to 650 °C": "etching, with solid C favoured; a dose converts or removes nearly all of the main solid within reach, so the amounts may depend on that assumed depth"}, "°C": [100, 150, 200, 250, 300, 350, 400], "Sc in a cycle": [0, 0, -0.014, -0.0073, -0.044, -1.7, -3.8], "Al in a cycle": [0, -0.012, -0.043, -0.027, -0.16, -5.2, -11], "Sc from the precursor alone, with no sink for its carbon": [0, 0, 0, 0, 0.011, 0, 0], "Sc from the precursor alone, if its residues can form solids, and its carbon graphite, with no barrier": [0, 0, 0, 0, 0.03, 0.33, 2.7], "still_changing_in_the_last_cycle": "150 and 225 to 275 °C", "C left in broken ligands by its first dose": [4.9, 8.2, 8.2, 7.9, 8.9, 12, 14], "at_300_°C_where_the_cycles_give_no_growth": {"left_on_each_nm2": {"ScI3*": 2.2, "Sc(cyclo[CCHCHCHCH])*": 2.0, "C2*": 1.6, "C*": 0.82}}}, "RPBE": {"outcomes": {"50 °C": "no growth of Al3Sc, with solid ScH2 favoured", "75 to 200 °C": "no growth of Al3Sc", "225 to 250 °C": "etching", "275 to 650 °C": "etching; a dose converts or removes nearly all of the main solid within reach, so the amounts may depend on that assumed depth"}, "°C": [100, 150, 200, 250, 300, 350, 400], "Sc in a cycle": [-0.038, 0, -0.063, -1.4, -3.8, -3.8, -3.8], "Al in a cycle": [-0.12, -0.011, -0.19, -4.2, -11, -11, -11], "Sc from the precursor alone, with no sink for its carbon": [0, 0, 0, 0, 0, 0, 0], "Sc from the precursor alone, if its residues can form solids, and its carbon graphite, with no barrier": [0, 0, 0, 0, 0, 0, 0.0052], "still_changing_in_the_last_cycle": "50 °C", "C left in broken ligands by its first dose": [0, 0, 0, 0, 0, 0.006, 0.011], "at_200_°C_where_the_cycles_give_no_growth": {"left_on_each_nm2": {"I*": 1.7, "Al*": 0.56}}}, "rev-vdW-DF2, if every adsorbate crowds every other": {"50 to 200 °C": "no growth of Al3Sc, with solid ScI3 favoured", "225 °C": "no growth of Al3Sc, with solid Sc2C3 favoured", "250 °C": "no growth of Al3Sc, with solid C favoured", "275 to 325 °C": "etching, with solid C favoured", "350 to 650 °C": "etching, with solid C favoured; a dose converts or removes nearly all of the main solid within reach, so the amounts may depend on that assumed depth"}, "rev-vdW-DF2, if a metal atom can join or leave the film with one halogen, as at a kink": {"50 to 150 °C": "no growth of Al3Sc, with solid ScI3 favoured", "175 to 250 °C": "no growth of Al3Sc, with solid C favoured", "275 to 300 °C": "etching, with solid C favoured", "325 to 650 °C": "etching, with solid C favoured; a dose converts or removes nearly all of the main solid within reach, so the amounts may depend on that assumed depth"}}, "one_simulated_cycle": {"about": "Cycle 6 of rev-vdW-DF2's simulation at 400 °C, on each nm². Only the largest amounts are given.", "doses": [{"dose": "ScCp2Cl", "gases_given_off_less_taken_up": {"H2(g)": 0.89, "ScCp2Cl(g)": -0.2, "AlCl(g)": 0.087, "ScCl3(g)": 0.037, "AlCp(g)": 0.026, "AlI(g)": 0.014, "C2H2(g)": 0.013}, "left_after_its_purge": {"C2*": 6.5, "Al*": 3.0, "ScI3*": 1.2, "C*": 0.66, "I*": 0.26}, "change_in_solids": {"Al3Sc(s)": -1.1, "ScAl2(s)": 0.033}}, {"dose": "AlI3", "gases_given_off_less_taken_up": {"AlI(g)": 24, "AlI3(g)": -13, "ScI3(g)": 3.9, "I2(g)": 0.73, "I(g)": 0.099, "AlHI2(g)": 0.019, "H2(g)": 0.012}, "left_after_its_purge": {"C2*": 6.6, "I*": 6.2, "C*": 0.57}, "change_in_solids": {"Al3Sc(s)": -2.7, "ScAl2(s)": -0.033}}, {"dose": "H2", "gases_given_off_less_taken_up": {"H2(g)": -2.5, "HI(g)": 2.4, "C2H4(g)": 0.32, "CpH(g)": 0.19, "C2H2(g)": 0.12, "CH4(g)": 0.0065}, "left_after_its_purge": {"C2*": 5.0, "I*": 3.8, "C*": 1.9}, "change_in_solids": {}}]}, "simulated_window_up_to_400_°C": {"rev-vdW-DF2": "none", "r²SCAN+rVV10": "none", "optB88-vdW": "none", "RPBE": "none", "agreement": "No functional has one.", "rev-vdW-DF2, if every adsorbate crowds every other": "none", "rev-vdW-DF2, if a metal atom can join or leave the film with one halogen, as at a kink": "none"}}